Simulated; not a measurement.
{"formula": "Ba2LaTaO6", "space_group": "C2/m", "property": "electronic permittivity and Born charges", "method": {"name": "HSE06 perturbation theory, with the ions held, on the structure from r²SCAN", "program": "dft", "known_error": "In our tests of HSE06 on 19 crystals without moments, the electronic permittivity was typically 2% from the measured one, and at worst 35% too low."}, "notes": ["The indices and the reflectance, at normal incidence, hold well below the gap and above the vibrations, and the polarisability is by Clausius and Mossotti's relation. A single permittivity is a mean over directions, and the single index and the reflectance follow from the mean electronic permittivity. The principal indices are listed lowest first, and the birefringence is their spread.", "Tensors have x along a and y in the plane of a and b, and a Born tensor is that of the atom at its site's listed position, with a row for each direction of the field. An element's sites are numbered in the structure's order.", "The structure's stability wasn't tested in HSE06.", "The values leave out spin–orbit coupling.", "The remaining notes are on the crystal's structure and ground state.", "In a wide-gap oxide of Ti, V, Nb, Ta, Mo or W, the gap in r²SCAN is typically 0 to 15% below the measured edge of absorption, by our tests."], "values": {"electronic_permittivity": 4.07, "refractive_index": 2.02, "principal_refractive_indices": [2.013, 2.013, 2.03], "birefringence": 0.017, "reflectance_below_the_gap": 0.114, "electronic_polarisability_Å3_per_formula_unit": 19.6, "electronic_permittivity_tensor": [[4.06, 0, -0.03], [0, 4.05, 0], [-0.03, 0, 4.11]], "born_charges_e": [{"site": "Ba", "mean": 2.69, "tensor": [[2.65, 0, -0.09], [0, 2.67, 0], [-0.13, 0, 2.75]]}, {"site": "La", "mean": 4.67, "tensor": [[4.6, 0, -0.32], [0, 4.52, 0], [0.28, 0, 4.87]]}, {"site": "Ta", "mean": 6.77, "tensor": [[6.88, 0, 0.13], [0, 6.73, 0], [-0.08, 0, 6.69]]}, {"site": "O1", "mean": -2.8, "tensor": [[-3.42, 0, -1.23], [0, -1.79, 0], [-1.29, 0, -3.2]]}, {"site": "O2", "mean": -2.8, "tensor": [[-2.48, 0.9, 0.71], [0.88, -3.26, -1.02], [0.66, -0.98, -2.67]]}]}, "structure": {"cell": {"a": 10.533, "b": 6.094, "c": 6.169, "beta": 125.14}, "sites": [["Ba", "4i", 0.2479, 0, 0.7412], ["La", "2a", 0, 0, 0], ["Ta", "2d", 0, 0.5, 0.5], ["O", "4i", 0.2738, 0, 0.2023], ["O", "8j", 0.0394, 0.269, 0.3145]], "relaxed_in": "r²SCAN", "starting_structure": "a calculated one from the Materials Project"}, "ground_state": {"method": "r²SCAN", "program": "dft", "energy_above_hull_meV_per_atom": 0, "magnetic_order": "none"}, "run_times": {"this_property": ["HSE06 single point (10 atoms, 16 k-points): 8 s on 16 vCPUs (AMD EPYC).", "HSE06 DFPT permittivity and Born charges with their ground state, 2 runs (10 atoms): 2.6 min (16 k-points) and 14 min (4×4×4 k-mesh, 4×4×4 k-mesh for the field's response in a reduced basis, 2×2×2 k-mesh for the exact exchange in that response) on 16 vCPUs (AMD EPYC).", "Together these used 4.5 vCPU-hours."]}}